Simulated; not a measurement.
{"material": "amorphous SiO₂/largely crystalline HfO₂ with an oxide layer of 75% Zr and 25% Sc", "family": "dipole layers between amorphous silica and largely crystalline hafnia", "design": {"dopant": "Zr", "codopant": "Sc", "share": 25}, "added_cations_1e14_per_cm2": {"Sc": 1.81, "Zr": 5.44}, "method": "Learned potentials made this structure. NEP89 quenched the two films, and PET-MAD relaxed them, and then, with every mass set to 25 u, melted the middle of the stack at 5000 K, held it at 3200 K for 4.5 ps, cooled it to 1400 K in 9 ps and then to 100 K, and relaxed it. r²SCAN at 500 eV (PAW, Γ point, dipole correction) then relaxed it for up to 12 steps, towards 0.12 eV/Å. Atoms tagged 0 stayed where the potentials put them, and those tagged 2 moved as one body. The undoped stacks' and crystalline oxides' values were calculated beforehand in the DFT code, with the same PAW files. A threshold shift is the vacuum step of a blank, which is the same stack with a layer of HfO₂, less this stack's.", "check_against_measurements": "This method missed its check: for six elements, differences between mean shifts were 0.32 V off, where 0.25 was allowed and predicting no change gives 0.44. That supports a large change's direction, and not its size. The other quantities are unchecked. Measured with Sc alone, in other stacks: −0.05 V for a whole film of its oxide, with fixed charge taken out (Adachi et al., ECS Transactions 11(4), 157, 2007). No measured shift was compared for Zr.", "limits": "There is no silicon channel, gate metal or fixed charge, and the layer was put at the interface by hand. The potentials have no explicit long-range electrostatics. PET-MAD's energies favour large dipoles more than r²SCAN's do, so it probably exaggerates differences between layers. The slab's free faces can set its gap. The melt's height is fixed by an assumed volume for each oxide, which the added thickness mostly repeats.", "note": "This is one small glass. Its step scatters from glass to glass by 0.6 to 1.2 V, depending on the layer, so only the mean of many is a prediction. A state's shares are as the DFT code divides it among the atoms, and another division would give other shares.", "zero_of_the_shifts": "The blank only adds HfO₂ to HfO₂, which should shift nothing, yet its vacuum step lies 0.26 ± 0.05 V from that of the stack with no layer, for an unknown cause. So the zero of these shifts is unsure by about that much, and those from the blank were mostly more negative than the measured ones. This layer's mean shift is negative from the blank and positive from the stack with no layer, so the calculation doesn't show which way it moves a threshold.", "threshold_shift_of_all_cells_V": {"mean": -0.095, "standard_error": 0.066, "cells": 127, "mean_from_the_stack_with_no_layer": 0.167}, "r2SCAN": {"vacuum_step_hafnia_less_silica_eV": -1.274, "slab_gap_eV": 3.346, "highest_filled_state_shares": {"O": 0.94, "Si": 0.0, "Hf": 0.06, "Sc": 0.0, "Zr": 0.0}, "lowest_empty_state_shares": {"O": 0.31, "Si": 0.01, "Hf": 0.07, "Sc": 0.0, "Zr": 0.61}, "threshold_shift_V": 0.308, "largest_force_left_eV_per_angstrom": 0.19, "dopants": {"Sc": {"effective_coordination_number": 4.43, "oxygen_bond_angstrom": 2.052, "share_of_its_oxygens_on_Si": 0.6, "share_of_its_oxygens_on_Hf": 0.4}, "Zr": {"effective_coordination_number": 4.41, "oxygen_bond_angstrom": 2.03, "share_of_its_oxygens_on_Si": 0.55, "share_of_its_oxygens_on_Hf": 0.41}}, "Si_O_Si_bridges": 39, "oxygens_on_one_Si": 18, "O_O_bonds": 0}, "HSE06_on_that_structure": {"vacuum_step_hafnia_less_silica_eV": -1.379, "slab_gap_eV": 4.438}, "structure_from_the_learned_potentials": {"cell_angstrom": [10.5, 10.5, 29.0], "elements": "O Si Si Si O O O Si O O O O O O O Si O O Si Si O O Si O O Si O O Si O Si O Si O Si O O O Si O O O O O Si Si O O O Si O O O O Si O O Si O O O O O Si O Si O Si Si Si O O O O Hf O O O Hf Hf O Hf O Hf Hf O O Hf O O O O Hf O O O O Hf Hf O O O Hf O O Hf O O O O Hf O Hf Hf O O Hf Hf Hf O O O O O O O O O Hf O O Hf Hf Hf Hf O O O O Hf O O O O O O O Sc O O Zr O O O O O O O O Zr Sc Zr Zr O O Zr Zr", "tags": "00010101100101010011101101110001011110000001000010010101011110101100010112121211111222221212111212222222112122211212121121221211112122121122211111111111111111111111111", "positions_angstrom": [[7.743, 0.365, 5.578], [9.655, 6.299, 8.197], [7.18, 1.645, 6.453], [7.94, 1.372, 10.857], [1.966, 5.513, 5.78], [2.814, 3.993, 9.745], [10.245, 7.582, 7.412], [2.209, 8.745, 10.218], [0.636, 0.638, 11.082], [6.762, 8.245, 5.384], [7.498, 1.3, 8.031], [1.623, 6.96, 13.952], [8.402, 5.485, 7.546], [8.844, 0.372, 19.694], [0.429, 5.288, 8.118], [8.43, 1.65, 13.894], [3.124, 0.401, 6.804], [3.268, 7.054, 7.542], [1.752, 0.249, 12.143], [1.584, 4.258, 10.78], [7.193, 0.02, 10.202], [9.973, 4.476, 5.827], [4.539, 6.896, 11.01], [5.932, 2.381, 18.299], [5.882, 6.712, 7.371], [10.446, 6.907, 10.917], [5.409, 8.157, 11.535], [4.422, 3.365, 13.126], [1.796, 0.036, 7.674], [5.55, 1.588, 6.254], [4.544, 6.226, 8.129], [2.823, 9.79, 11.336], [3.195, 3.532, 8.221], [9.316, 6.71, 9.742], [0.001, 6.754, 14.0], [5.134, 4.044, 16.17], [2.678, 4.624, 15.359], [1.057, 1.199, 8.569], [6.973, 10.341, 8.58], [4.412, 6.795, 5.244], [4.245, 4.676, 7.747], [9.366, 8.758, 5.392], [4.045, 2.17, 8.33], [4.49, 5.781, 12.178], [7.913, 9.271, 5.973], [8.308, 4.665, 6.149], [7.144, 5.593, 5.345], [2.264, 9.379, 8.72], [1.899, 4.188, 12.349], [2.872, 6.86, 5.965], [5.365, 10.351, 8.222], [3.106, 7.443, 10.473], [7.734, 9.245, 7.621], [0.488, 3.175, 10.335], [6.051, 6.814, 5.759], [9.156, 1.578, 9.826], [7.751, 3.126, 6.123], [3.979, 1.804, 13.251], [1.157, 9.954, 13.376], [2.551, 1.578, 12.563], [9.893, 6.821, 12.466], [1.903, 3.441, 7.209], [8.526, 1.07, 12.363], [0.908, 4.65, 6.686], [1.007, 5.752, 10.642], [3.858, 5.151, 16.29], [0.64, 10.018, 6.703], [0.274, 8.526, 6.212], [4.538, 0.976, 7.372], [0.246, 1.654, 9.902], [1.712, 7.989, 5.574], [7.036, 2.725, 11.057], [10.015, 8.098, 14.897], [2.212, 5.717, 21.934], [10.021, 2.308, 19.584], [10.185, 2.222, 21.728], [5.532, 8.673, 17.897], [2.213, 9.218, 21.937], [4.429, 2.104, 19.638], [4.618, 5.549, 19.596], [0.846, 7.379, 20.089], [10.067, 5.66, 19.628], [6.212, 0.458, 16.587], [3.679, 9.216, 23.335], [6.343, 0.473, 22.233], [7.458, 2.224, 21.936], [4.93, 5.722, 21.751], [6.343, 7.471, 22.233], [0.855, 0.651, 19.961], [4.974, 0.47, 23.708], [2.859, 8.102, 16.582], [7.789, 3.973, 23.752], [10.048, 9.258, 19.658], [6.049, 5.661, 18.084], [8.44, 2.264, 18.114], [7.456, 9.223, 21.938], [9.642, 2.586, 14.522], [3.678, 2.216, 23.335], [8.935, 2.221, 23.316], [10.228, 7.472, 23.682], [7.787, 0.474, 23.75], [10.184, 5.72, 21.728], [3.677, 5.716, 23.333], [4.93, 9.222, 21.752], [8.79, 3.939, 19.987], [1.785, 0.694, 17.974], [2.53, 7.466, 23.751], [8.478, 0.343, 14.842], [2.531, 3.966, 23.751], [4.974, 7.468, 23.708], [1.099, 0.466, 22.216], [7.308, 7.235, 16.23], [1.957, 7.276, 18.241], [1.098, 3.966, 22.213], [3.425, 5.653, 17.758], [2.53, 0.466, 23.756], [7.393, 4.019, 18.588], [8.935, 5.72, 23.315], [1.762, 8.992, 14.983], [3.442, 0.189, 19.405], [10.229, 3.968, 23.684], [0.624, 5.869, 17.894], [10.226, 0.471, 23.683], [4.974, 3.97, 23.709], [6.094, 7.468, 20.104], [4.931, 2.223, 21.752], [6.031, 0.342, 19.967], [8.249, 9.318, 17.568], [4.662, 9.093, 19.677], [3.5, 7.422, 19.612], [2.213, 2.215, 21.937], [7.3, 7.402, 18.411], [1.098, 7.467, 22.213], [8.934, 9.221, 23.316], [7.293, 0.627, 18.346], [7.457, 5.722, 21.936], [0.957, 9.162, 18.215], [6.114, 4.112, 20.16], [7.788, 7.471, 23.75], [6.343, 3.972, 22.234], [10.184, 9.221, 21.728], [0.74, 3.967, 20.096], [0.508, 2.298, 17.709], [8.819, 7.705, 19.708], [3.938, 1.416, 14.803], [5.093, 0.845, 12.546], [6.987, 5.304, 13.656], [4.83, 8.315, 15.994], [7.063, 2.559, 13.93], [3.725, 9.01, 14.294], [8.208, 9.048, 15.537], [8.076, 4.124, 16.356], [10.125, 5.403, 14.837], [5.093, 6.248, 9.648], [1.644, 0.063, 16.122], [8.496, 5.733, 18.305], [6.401, 8.932, 14.489], [4.731, 6.342, 15.486], [3.606, 3.851, 19.767], [6.267, 3.813, 12.555], [2.945, 5.285, 13.465], [5.16, 9.425, 12.99], [9.998, 3.787, 15.99], [0.688, 8.328, 10.626], [3.447, 1.91, 17.67], [6.724, 5.438, 15.571], [4.951, 1.961, 16.386]]}, "structure_after_r2SCAN": {"cell_angstrom": [10.5, 10.5, 29.0], "elements": "O Si Si Si O O O Si O O O O O O O Si O O Si Si O O Si O O Si O O Si O Si O Si O Si O O O Si O O O O O Si Si O O O Si O O O O Si O O Si O O O O O Si O Si O Si Si Si O O O O Hf O O O Hf Hf O Hf O Hf Hf O O Hf O O O O Hf O O O O Hf Hf O O O Hf O O Hf O O O O Hf O Hf Hf O O Hf Hf Hf O O O O O O O O O Hf O O Hf Hf Hf Hf O O O O Hf O O O O O O O Sc O O Zr O O O O O O O O Zr Sc Zr Zr O O Zr Zr", "tags": "00010101100101010011101101110001011110000001000010010101011110101100010112121211111222221212111212222222112122211212121121221211112122121122211111111111111111111111111", "positions_angstrom": [[7.743, 0.365, 5.578], [9.655, 6.299, 8.197], [7.18, 1.645, 6.453], [8.053, 1.141, 10.815], [1.966, 5.513, 5.78], [2.742, 3.958, 9.72], [10.245, 7.582, 7.412], [2.184, 8.747, 10.206], [0.749, 0.827, 11.18], [6.762, 8.245, 5.384], [7.498, 1.3, 8.031], [1.532, 6.605, 13.838], [8.402, 5.485, 7.546], [9.168, -0.116, 19.569], [0.429, 5.288, 8.118], [8.683, 1.266, 13.88], [3.124, 0.401, 6.804], [3.268, 7.054, 7.542], [1.697, 0.126, 12.235], [1.48, 4.205, 10.713], [7.213, -0.14, 10.19], [9.973, 4.476, 5.827], [4.442, 6.854, 11.006], [6.333, 1.838, 18.044], [5.882, 6.712, 7.371], [10.421, 6.906, 10.901], [5.343, 8.1, 11.544], [4.396, 3.143, 13.267], [1.796, 0.036, 7.674], [5.55, 1.588, 6.254], [4.544, 6.226, 8.129], [2.796, 9.794, 11.329], [3.195, 3.532, 8.221], [9.306, 6.694, 9.73], [-0.095, 6.58, 13.9], [5.199, 3.491, 15.989], [2.616, 4.19, 15.264], [1.057, 1.199, 8.569], [6.973, 10.341, 8.58], [4.412, 6.795, 5.244], [4.245, 4.676, 7.747], [9.366, 8.758, 5.392], [4.045, 2.17, 8.33], [4.223, 5.778, 12.156], [7.913, 9.271, 5.973], [8.308, 4.665, 6.149], [7.144, 5.593, 5.345], [2.264, 9.379, 8.72], [1.827, 3.891, 12.239], [2.872, 6.86, 5.965], [5.365, 10.351, 8.222], [3.063, 7.446, 10.396], [7.734, 9.245, 7.621], [0.31, 3.235, 10.158], [6.051, 6.814, 5.759], [9.235, 1.278, 9.754], [7.751, 3.126, 6.123], [4.003, 1.572, 13.251], [1.061, 9.617, 13.271], [2.466, 1.307, 13.014], [9.774, 6.802, 12.404], [1.903, 3.441, 7.209], [8.664, 0.86, 12.3], [0.908, 4.65, 6.686], [1.0, 5.742, 10.722], [3.92, 4.57, 16.094], [0.64, 10.018, 6.703], [0.274, 8.526, 6.212], [4.538, 0.976, 7.372], [0.273, 1.651, 9.894], [1.712, 7.989, 5.574], [7.18, 2.496, 10.976], [10.044, 7.845, 14.897], [2.496, 5.181, 21.688], [10.402, 1.808, 19.37], [10.469, 1.686, 21.482], [5.679, 8.207, 17.588], [2.497, 8.682, 21.691], [4.79, 1.549, 19.378], [4.861, 4.995, 19.349], [1.112, 6.833, 19.823], [10.293, 5.157, 19.394], [6.893, -0.049, 16.34], [3.962, 8.68, 23.089], [6.627, -0.063, 21.987], [7.742, 1.688, 21.689], [5.214, 5.186, 21.505], [6.627, 6.935, 21.987], [1.15, 0.059, 19.772], [5.257, -0.066, 23.461], [2.945, 7.557, 16.325], [8.073, 3.437, 23.506], [10.307, 8.721, 19.405], [6.285, 5.14, 17.811], [8.845, 1.787, 17.907], [7.739, 8.687, 21.692], [9.805, 2.335, 14.42], [3.962, 1.68, 23.089], [9.219, 1.685, 23.07], [10.512, 6.936, 23.436], [8.071, -0.062, 23.504], [10.468, 5.185, 21.482], [3.961, 5.18, 23.087], [5.214, 8.686, 21.506], [9.082, 3.454, 19.754], [2.158, 0.162, 17.801], [2.814, 6.93, 23.505], [8.949, -0.107, 14.649], [2.814, 3.43, 23.505], [5.258, 6.932, 23.462], [1.383, -0.069, 21.97], [7.408, 6.834, 15.969], [2.169, 6.702, 17.994], [1.382, 3.43, 21.967], [3.612, 5.107, 17.585], [2.814, -0.07, 23.51], [7.695, 3.5, 18.359], [9.219, 5.184, 23.069], [1.755, 8.61, 14.832], [3.739, -0.305, 19.288], [10.513, 3.432, 23.438], [0.802, 5.294, 17.586], [10.51, -0.065, 23.437], [5.258, 3.434, 23.463], [6.361, 6.968, 19.835], [5.215, 1.687, 21.506], [6.328, -0.174, 19.742], [8.511, 8.782, 17.542], [4.909, 8.55, 19.432], [3.75, 6.902, 19.349], [2.497, 1.679, 21.691], [7.558, 6.901, 18.177], [1.382, 6.932, 21.967], [9.218, 8.685, 23.069], [7.699, 0.149, 18.247], [7.741, 5.186, 21.69], [1.223, 8.637, 17.976], [6.376, 3.577, 19.9], [8.072, 6.935, 23.504], [6.627, 3.436, 21.988], [10.468, 8.685, 21.482], [1.041, 3.488, 19.868], [0.976, 1.735, 17.653], [9.093, 7.12, 19.508], [4.484, 0.714, 14.567], [5.062, 0.89, 12.205], [6.972, 4.718, 13.532], [4.842, 7.781, 15.715], [7.157, 1.922, 14.109], [3.696, 8.585, 14.072], [8.101, 8.84, 15.474], [8.16, 3.636, 16.174], [9.94, 5.186, 14.631], [5.058, 6.234, 9.654], [1.961, -0.328, 15.928], [8.753, 5.234, 18.014], [6.35, 8.73, 14.361], [4.784, 5.779, 15.291], [3.901, 3.265, 19.46], [6.345, 3.11, 12.645], [2.882, 5.0, 13.368], [5.095, 9.411, 12.936], [10.148, 3.666, 15.813], [0.655, 8.333, 10.605], [3.966, 1.191, 17.359], [6.808, 5.0, 15.469], [5.503, 1.428, 16.118]]}, "run_times": ["melt and quench of 2 cells with the learned potential PET-MAD, 64 runs (167 atoms): 2,352 to 5,204 s each on 4 vCPUs (AMD EPYC, Intel Xeon).", "r²SCAN relaxation, 128 runs (167 atoms): 99 to 1,208 s each on 16 vCPUs (AMD EPYC, Intel Xeon).", "HSE06 single point, 4 runs (167 atoms): 460 to 646 s each on 16 vCPUs (AMD EPYC)."]}